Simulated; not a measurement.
{"formula": "MgAlCrS4", "space_group": "Imma", "property": "refractive index and optical absorption", "method": {"name": "r²SCAN by independent particles, moved to HSE06's gap, without excitons, local fields, phonons or spin–orbit coupling", "program": "dft", "known_error": "We have no test on magnets, and in our tests on 54 other crystals with direct gaps over 1.2 eV, it missed the refractive index measured below the gap by 3% on average."}, "notes": ["In a magnet one shift for all transitions is crude, and those within an ion's own shell, which colour many such crystals, are missing.", "HSE06 can open a false gap in a magnetic chalcogenide, pnictide or intermetallic compound of V, Cr, Fe, Co or Ni that is really a metal, or make a real gap far too wide: in one of our tests three times the measured one.", "The onsets share the error of HSE06's gap. In our tests on 44 magnetic insulators of 3d metals, HSE06 missed the measured gap, mostly an edge of absorption, by 0.7 eV on average, and was usually too wide.", "The remaining notes are on the crystal's structure and ground state.", "r²SCAN can choose the wrong magnetic order, or give one to a crystal that really has none."], "caution": "The crystal's structure or ground state is in some doubt; see the notes after the results.", "values": {"refractive_index_at_long_wavelengths": 2.43, "electronic_permittivity": 5.92, "refractive_index_at_589_nm": 2.58, "refractive_index_at_589_nm_by_polarisation": {"along a": 2.54, "along b": 2.63, "along c": 2.57}, "birefringence_at_long_wavelengths": 0.072, "birefringence_at_589_nm": 0.094, "abbe_number": 12, "onset_of_direct_absorption_at_1_per_μm_eV": 3.07, "onset_above_band_gap_eV": 0.28, "onset_of_direct_absorption_at_10_per_μm_eV": 3.41, "direct_absorption_at_589_nm_per_μm": 0, "efficiency_of_an_ideal_solar_cell_0.5_μm_thick_by_direct_absorption_percent": 3.5}, "structure": {"cell": {"a": 7.168, "b": 7.218, "c": 10.189}, "sites": [["Mg", "4e", 0, 0.25, 0.6266], ["Al", "4c", 0.25, 0.25, 0.25], ["Cr", "4a", 0, 0, 0], ["S", "8h", 0, 0.0246, 0.2379], ["S", "8i", 0.2263, 0.25, 0.013]], "relaxed_in": "r²SCAN", "starting_structure": "a calculated one from the Materials Project"}, "ground_state": {"method": "r²SCAN", "program": "dft", "energy_above_hull_meV_per_atom": 5, "magnetic_order": "antiferromagnetic"}, "notes_on_the_results": {"notes": ["Every transition is moved up by 0.80 eV, which makes the least direct gap 3.02 eV, as in HSE06. The band gap in HSE06 is 2.79 eV, and without phonons nothing is absorbed between the two.", "The transition across r²SCAN's least direct gap is forbidden or nearly so: its Kane energy 2|p|²/m is under 0.01 eV. The first transition at that point whose mean Kane energy is 1 eV or more lies 0.92 eV higher.", "Some polarisation reaches 1 per μm at 3.04 eV, and at 3.22 eV all of them do, a spread of 0.18 eV. By axis, it is first reached at 3.04 eV along a, 3.17 eV along b and 3.22 eV along c.", "Up to 10 eV, the mean ε₂, smoothed, has peaks of 4.6 at 3.9 eV, 6.2 at 5.3 eV and 7.6 at 9.4 eV.", "Sunlight (AM1.5G) offers 3.2 mA/cm² above the band gap of 2.79 eV, of which a film 500 nm thick on a mirror, with no reflection at its front, absorbs 1.5 by direct transitions. With only the radiative loss of a perfect absorber with that gap, a film's efficiency would be 3.5%.", "The remaining notes are on the crystal's structure and ground state.", "Without a U, the gap in r²SCAN of a compound with moments on an open d shell can be several times too narrow."]}, "run_times": {"this_property": ["HSE06 single point with band energies (28 atoms, 18 k-points, bands at 8 k-points, spin-polarised): 76 s on 16 vCPUs (AMD EPYC).", "r²SCAN single point with independent-particle optics, 2 runs (28 atoms, 72 k-points, spin-polarised): 64 s (1 k-point for the optics, 64 empty bands) and 19 min (123 empty bands) on 16 vCPUs (AMD EPYC).", "Together these used 5.6 vCPU-hours."]}}